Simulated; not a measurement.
{"formula": "Y4NiMn3O12", "space_group": "P-1", "property": "magnetic ground state among collinear orders", "method": {"name": "r²SCAN+U (U = 2.4 eV on Ni and 1.7 eV on Mn)", "program": "dft", "known_error": "On oxides and halides with a U in our tests, it told rightly whether a magnet has a net moment or is an antiferromagnet in 158 of 184, missed measured ordered moments by 0.3 μB on average, and gave an order to 10 of 11 that really have none. Its competing phases and elements may have used any of our builds. Put on one zero, their energies agreed within 0.13 meV per atom in nine of ten, but about one magnetic run in fifty ended in another state."}, "notes": ["The moments are spins alone, and a site's is that within a sphere whose radius is about 0.4 of its atom's shortest bond.", "A label such as Mn1 counts that element's sites, in the structure's order.", "In our tests on oxides, the gap in r²SCAN with a U missed measured ones by 0.5 eV on average, and was about as often too wide as too narrow."], "caution": "Some of these results are doubtful; see the notes after them.", "structure": {"cell": {"a": 5.24, "b": 5.618, "c": 7.535, "alpha": 89.95, "beta": 90.64, "gamma": 90.61}, "sites": [["Y", "2i", 0.0197, 0.4227, 0.2454], ["Y", "2i", 0.4815, 0.9285, 0.2486], ["Ni", "1a", 0, 0, 0], ["Mn", "1b", 0, 0, 0.5], ["Mn", "1e", 0.5, 0.5, 0], ["Mn", "1h", 0.5, 0.5, 0.5], ["O", "2i", 0.1069, 0.966, 0.7441], ["O", "2i", 0.2038, 0.6857, 0.0519], ["O", "2i", 0.2059, 0.6799, 0.4424], ["O", "2i", 0.3037, 0.1874, 0.4464], ["O", "2i", 0.3188, 0.2084, 0.0573], ["O", "2i", 0.3882, 0.4617, 0.7591]], "relaxed_in": "r²SCAN+U (U = 2.4 eV on Ni and 1.7 eV on Mn)", "starting_structure": "a calculated one from the Materials Project"}, "values": {"magnetic_order": "ferromagnetic", "kind_of_order_is_decided_in_this_method": true, "net_moment_μB_per_formula_unit": 13.0, "magnetisation_T": 0.68, "site_moments_μB": {"Ni": 1.66, "Mn1": 3.34, "Mn2": 2.79, "Mn3": 3.34, "O3": 0.03}, "list_of_orders": [{"order": "parallel spins", "energy_meV_per_magnetic_atom": 0}, {"order": "spins opposed in none of the Mn1–Ni pairs at 3.77 Å, none of the Mn2–Mn3 pairs at 3.77 Å and half of the Mn2–Ni pairs at 3.82 Å", "energy_meV_per_magnetic_atom": 9.2}, {"order": "spins opposed in half of the Mn1–Ni pairs at 3.77 Å, half of the Mn2–Mn3 pairs at 3.77 Å and none of the Mn2–Ni pairs at 3.82 Å", "energy_meV_per_magnetic_atom": 10.1}, {"order": "Mn opposed to Ni (spins opposed in all of the Mn1–Ni pairs at 3.77 Å, none of the Mn2–Mn3 pairs at 3.77 Å and all of the Mn2–Ni pairs at 3.82 Å)", "energy_meV_per_magnetic_atom": 19.4}, {"order": "spins opposed in all of the Mn1–Ni pairs at 3.77 Å, all of the Mn2–Mn3 pairs at 3.77 Å and all of the Mn2–Ni pairs at 3.82 Å", "energy_meV_per_magnetic_atom": 70}]}, "ground_state": {"method": "r²SCAN+U", "program": "dft", "energy_above_hull_meV_per_atom": 8}, "notes_on_the_results": {"notes": ["By their coarse meshes of k-points, the list's energies can be several meV off.", "The pairs that O bridges at over 140° are Mn–O–Mn at 3.77 to 3.86 Å (143 to 145°); and Mn–O–Ni at 3.77 to 3.86 Å (145 to 147°).", "This is the lowest state found from 35 collinear starts. The list's distances and energies, per Ni or Mn atom, are from rougher runs with fewer k-points, on the structure relaxed from parallel spins. With the two compared states relaxed and with the full k-points, the best other state (spins opposed in half of the Mn1–Ni pairs at 3.77 Å, half of Mn2–Mn3 at 3.77 Å and none of Mn2–Ni at 3.82 Å) lies 8.6 meV per Ni or Mn atom higher. The list leaves out further states, from +19.8 up.", "The electrons with a U may settle in several states, and this is the lowest that a search found in this cell."]}}